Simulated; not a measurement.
{"formula": "C13H15F3N2OS", "space_group": "P2_1", "property": "relaxed structure and formation energy", "method": {"name": "r²SCAN+rVV10", "program": "dft", "known_error": "On molecular and organic crystals with hydrogen in our tests, none with a Hubbard U, it put 14 formation energies 0.1 eV per atom below their measured enthalpies, and made volumes 5% too small, on average. Its competing phases and elements may have used any of our builds. Put on one zero, their energies agreed within 0.13 meV per atom in nine of ten, but about one magnetic run in fifty ended in another state."}, "notes": ["The hull is built from a list of measured and predicted phases of these elements, in the same method. Most of those were relaxed by a learned potential and then loosely by DFT, which in a few left the potential's cell as it was.", "The formation energy leaves out zero-point energy, which matters with so much hydrogen, and in our tests those of compounds rich in N–H bonds lay 0.06 to 0.19 eV per atom below their measured enthalpies.", "The cohesive energy is relative to free atoms, and not to free molecules.", "An organic compound can lie far above the hull and still keep, since its bonds change only over high barriers.", "The groups are judged by their atoms' distances, and leave out bonds to metals.", "A label such as C1 counts that element's sites, in the structure's order.", "The formation energy is relative to graphite, H₂ molecules, O₂ molecules, N₂ molecules, orthorhombic S₈ and F₂ molecules.", "Our list of phases has no other structure of this formula, so none was compared.", "In a crystal of molecules, the gap in r²SCAN+rVV10 was typically 35 to 45% narrower than by G₀W₀ in our tests."], "values": {"formation_energy_eV_per_atom": -0.273, "energy_above_hull_meV_per_atom": 291, "cohesive_energy_eV_per_atom": 4.66, "band_gap_eV": 3.94, "gap_is_direct": false, "least_direct_gap_eV": 3.97, "density_g_per_cm3": 1.42, "volume_Å3_per_atom": 10.16, "magnetic_order": "none", "covalent_groups_of_non_metals_per_formula_unit": {"C13H15F3N2OS": 1}, "dimensions_of_bonding": 0, "is_polar": true, "nearest_neighbours_Å": {"H–N": 1.03, "C–H": 1.08, "C–N": 1.15, "C–F": 1.33, "C–C": 1.39, "O–S": 1.49}, "neighbours": {"C1": "1 N at 1.15 Å and 1 C at 1.48 Å (N–C–C 178°)", "C2": "1 N at 1.46 Å and 3 C (1 at 1.48, 1 at 1.53 and 1 at 1.56 Å)", "C3": "3 F (1 at 1.33 and 2 at 1.34 Å) and 1 C at 1.56 Å", "C4, C8 and C11": "3 H at 1.09 Å and 1 C at 1.52 to 1.53 Å", "C5, C9, C10, C12 and C13": "1 H at 1.08 Å and 2 C at 1.39 Å (C–C–C 120°)", "C6": "3 C (2 at 1.39 and 1 at 1.53 Å)", "C7": "3 C (2 at 1.52 and 1 at 1.53 Å) and 1 S at 1.86 Å", "H1, H3, H4, H5, H6, H7, H8, H9, H10, H11, H12, H13, H14 and H15": "1 C at 1.08 to 1.09 Å", "H2": "1 N at 1.03 Å, facing 1 O at 1.93 Å (N–H···O 175°)", "O": "1 S at 1.49 Å", "N1": "1 C at 1.15 Å", "N2": "1 H at 1.03 Å, 1 C at 1.46 Å and 1 S at 1.70 Å (C–N–S 115°)", "S": "1 O at 1.49 Å, 1 N at 1.70 Å and 1 C at 1.86 Å", "F1, F2 and F3": "1 C at 1.33 to 1.34 Å"}, "lowest_mixture_of_other_formulas": [{"formula": "C", "share_of_atoms": 0.343}, {"formula": "NH4HF2", "space_group": "Pmna", "share_of_atoms": 0.229, "formation_energy_eV_per_atom": -1.183, "structure_is_from": "the Materials Project"}, {"formula": "NH4F", "space_group": "P-43m", "share_of_atoms": 0.171, "formation_energy_eV_per_atom": -0.962, "structure_is_from": "our own calculations"}, {"formula": "CH4", "space_group": "I-43m", "share_of_atoms": 0.143, "formation_energy_eV_per_atom": -0.258, "structure_is_from": "the Materials Project"}, {"formula": "H2O", "space_group": "R-3", "share_of_atoms": 0.086, "formation_energy_eV_per_atom": -1.067, "structure_is_from": "the Materials Project"}, {"formula": "S", "share_of_atoms": 0.029}], "energy_above_that_mixture_meV_per_atom": 291}, "structure": {"cell": {"a": 9.133, "b": 7.669, "c": 10.153, "beta": 90.95}, "sites": [["C", "2a", 0.0081, 0, 0.2986], ["C", "2a", 0.1587, 0.9512, 0.2631], ["C", "2a", 0.1852, 0.768, 0.3262], ["C", "2a", 0.1914, 0.8934, 0.8247], ["C", "2a", 0.227, 0.215, 0.4041], ["C", "2a", 0.2695, 0.08, 0.3215], ["C", "2a", 0.2818, 0.0356, 0.891], ["C", "2a", 0.2966, 0.1938, 0.8011], ["C", "2a", 0.3316, 0.3296, 0.4552], ["C", "2a", 0.4169, 0.0589, 0.2916], ["C", "2a", 0.4315, 0.973, 0.9393], ["C", "2a", 0.4782, 0.3086, 0.425], ["C", "2a", 0.4791, 0.6721, 0.6562], ["H", "2a", 0.0758, 0.9296, 0.8193], ["H", "2a", 0.0999, 0.846, 0.0796], ["H", "2a", 0.1127, 0.2329, 0.4282], ["H", "2a", 0.2009, 0.7688, 0.8758], ["H", "2a", 0.1912, 0.2323, 0.7591], ["H", "2a", 0.2288, 0.8757, 0.7241], ["H", "2a", 0.2971, 0.4346, 0.5188], ["H", "2a", 0.3433, 0.306, 0.8534], ["H", "2a", 0.3691, 0.1604, 0.7203], ["H", "2a", 0.3649, 0.6526, 0.6789], ["H", "2a", 0.4215, 0.8586, 1.0022], ["H", "2a", 0.4503, 0.9542, 0.2275], ["H", "2a", 0.4409, 0.8985, 0.535], ["H", "2a", 0.4899, 0.0747, 0.9943], ["H", "2a", 0.4974, 0.9381, 0.8544], ["O", "2a", 0.0327, 0.1689, 0.9849], ["N", "2a", 0.1112, 0.5355, 0.6778], ["N", "2a", 0.1742, 0.9323, 0.1208], ["S", "2a", 0.1821, 0.1228, 0.0347], ["F", "2a", 0.0827, 0.6539, 0.2866], ["F", "2a", 0.1791, 0.7798, 0.4578], ["F", "2a", 0.3153, 0.703, 0.2948]], "relaxed_in": "r²SCAN+rVV10", "before_relaxation": {"source": "a measured one from the Crystallography Open Database", "space_group": "P2_1", "cell": {"a": 9.229, "b": 8.002, "c": 10.37, "beta": 90.62}, "sites": [["C", "2a", 0.0025, 0, 0.2919], ["C", "2a", 0.1547, 0.9528, 0.2582], ["C", "2a", 0.1788, 0.778, 0.3194], ["C", "2a", 0.1867, 0.9001, 0.8275], ["C", "2a", 0.2188, 0.2076, 0.3936], ["C", "2a", 0.2625, 0.0773, 0.3176], ["C", "2a", 0.2807, 0.0278, 0.8929], ["C", "2a", 0.303, 0.1807, 0.8073], ["C", "2a", 0.3192, 0.3172, 0.4458], ["C", "2a", 0.4098, 0.0564, 0.2946], ["C", "2a", 0.4257, 0.9589, 0.9382], ["C", "2a", 0.4644, 0.2945, 0.4232], ["C", "2a", 0.4911, 0.6648, 0.6512], ["H", "2a", 0.086, 0.9323, 0.817], ["H", "2a", 0.109, 0.8713, 0.087], ["H", "2a", 0.123, 0.2243, 0.417], ["H", "2a", 0.19, 0.8043, 0.871], ["H", "2a", 0.214, 0.2313, 0.779], ["H", "2a", 0.226, 0.8813, 0.75], ["H", "2a", 0.286, 0.4033, 0.494], ["H", "2a", 0.353, 0.2703, 0.855], ["H", "2a", 0.355, 0.1523, 0.728], ["H", "2a", 0.392, 0.6483, 0.668], ["H", "2a", 0.411, 0.8623, 0.996], ["H", "2a", 0.439, 0.9703, 0.244], ["H", "2a", 0.476, 0.8613, 0.539], ["H", "2a", 0.477, 0.0383, 0.991], ["H", "2a", 0.481, 0.9383, 0.861], ["O", "2a", 0.0432, 0.1705, 0.989], ["N", "2a", 0.113, 0.5321, 0.6843], ["N", "2a", 0.1726, 0.9351, 0.1191], ["S", "2a", 0.1877, 0.1153, 0.0349], ["F", "2a", 0.0789, 0.6702, 0.2802], ["F", "2a", 0.1704, 0.7867, 0.4466], ["F", "2a", 0.3059, 0.7155, 0.2915]]}}, "measured": ["The calculation began from the structure of COD 1505896 (Wang et al., Organic letters, 2006, doi:10.1021/ol0601186)."], "notes_on_the_results": {"notes": ["DFT reaches this structure both by itself and after a learned potential has taken the relaxation's first steps. No distortion of lower symmetry was looked for, except any that an order of spins or orbitals brings, so the crystal may be unstable against one.", "Its volume ends 7% smaller than in the measured structure from which it began. The calculation leaves out thermal and zero-point expansion.", "The strongest bonds, judged by their lengths, form separate C₁₃H₁₅ON₂SF₃ groups, and the shortest contact between those is H–O at 1.93 Å. Between atoms other than H it is O–F at 2.94 Å.", "The NH₄F in the mixture lies 11 meV per atom below a measured form, which is in space group P6_3mc (COD 2107259).", "No moments survive from a start with parallel spins.", "The band gap is indirect, from Γ to the zone-boundary point k = (0.5, 0, −0.5). The least direct gap lies at the zone-boundary point k = (0, 0, 0.5). Here k is in the reciprocal axes of the conventional cell."]}, "run_times": {"relaxation_and_ground_state": ["The learned potential PET-MAD, first guess at the structure, which DFT may not use (70 atoms): 65 s on 4 vCPUs (AMD EPYC).", "r²SCAN+rVV10 single point, 2 runs (70 atoms, 18 k-points, spin-polarised): 22 to 25 s each on 16 vCPUs (AMD EPYC).", "r²SCAN+rVV10 relaxation, 4 runs (70 atoms): from 14 s (18 k-points, 2 steps) to 57 s (18 k-points, 14 steps) on 16 vCPUs (AMD EPYC), summing to 2.5 min.", "r²SCAN+rVV10 single point with band energies, 2 runs (70 atoms, 18 k-points): 28 s (bands at 31 k-points) and 82 s (bands at 59 k-points) on 16 vCPUs.", "Together these used 85 vCPU-minutes."]}}